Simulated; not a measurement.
{"formula": "PrP3O9", "space_group": "C222_1", "property": "piezoelectric response", "method": {"name": "r²SCAN, from the Berry phases and stresses of strained cells, the Born charges and the vibrations at Γ, at 0 K", "program": "our DFT code", "known_error": "In our tests of r²SCAN on three crystals like wurtzite, d₃₃ was 2 to 20% from the measured one, and a soft crystal's coefficients, or those whose electrons' and atoms' parts largely cancel, can be much further off; none of those tests used our PAW files with 4f in the core."}, "notes": ["The coefficients are the independent ones of one domain, in Voigt's notation, with x along a and y in the plane of a and b. e is for a held strain, and d for a free crystal. Both change sign in the inverted crystal.", "The remaining notes are on the crystal's structure and ground state.", "Pr is calculated as trivalent, with its 4f electrons held in the core, so their moment and levels are left out. Its PAW file is pslibrary's, regenerated with an added f projector that was set by agreement with VASP.", "Pr's filled 4f level can really lie above the anions' bands, and narrow the gap greatly.", "The gap in r²SCAN is usually too narrow, unless a real 4f level lies inside it."], "caution": "Some of these results are doubtful; see the notes after them.", "values": {"largest_longitudinal_e_C_per_m2": null, "largest_longitudinal_d_pC_per_N": null, "largest_shear_d_pC_per_N": null, "size_of_hydrostatic_d_pC_per_N": null, "largest_longitudinal_g_mV_m_per_N": null, "largest_thickness_coupling_k2_percent": null, "largest_shear_thickness_coupling_k2_percent": null, "largest_clamped_film_e31f_C_per_m2": null, "largest_harvesting_figure_GPa": null, "e_C_per_m2": null, "d_pC_per_N": null}, "structure": {"cell": {"a": 8.601, "b": 11.269, "c": 7.361}, "sites": [["Pr", "4a", 0.1241, 0, 0], ["P", "4a", 0.7482, 0, 0], ["P", "8c", 0.009, 0.3259, 0.5475], ["O", "4b", 0, 0.6233, 0.25], ["O", "8c", 0.0213, 0.1968, 0.9583], ["O", "8c", 0.1387, 0.3914, 0.0421], ["O", "8c", 0.1527, 0.3731, 0.4631], ["O", "8c", 0.1539, 0.0196, 0.3333]], "relaxed_in": "r²SCAN", "starting_structure": "a measured one from the Crystallography Open Database"}, "ground_state": {"method": "r²SCAN", "program": "our DFT code", "energy_above_hull_meV_per_atom": 0, "magnetic_order_without_4f_moments": "none"}, "notes_on_the_results": {"notes": ["The numbers that follow are only as calculated, and are too unsure to count as results. A small error in the forces would change the coefficients e by more than a quarter, mostly through the vibration at 49 cm⁻¹. That vibration's kinetic energy is 88% O.", "Piezoelectric stress coefficients, with x along a and y in the plane of a and b: e₁₄ = 0.01, e₂₅ = 0.12 and e₃₆ = −0.05 C/m². Strain coefficients, for a free crystal, as calculated but too unsure to count: d₁₄ = 0.4, d₂₅ = 6.5 and d₃₆ = −1.9 pC/N.", "Elastic constants, with the atoms free and no field: C₁₁ = 175, C₁₂ = 70.2, C₁₃ = 29.7, C₂₂ = 159, C₂₃ = 13.3, C₃₃ = 131, C₄₄ = 13.2, C₅₅ = 18.0 and C₆₆ = 26.5 GPa.", "The longitudinal e is largest in size along (x, y, z) = (0.58, 0.58, 0.58), at +0.03 C/m². Of that, −0.07 comes from the electrons with the atoms held, and +0.10 from the atoms' shifts, to which the vibration at 998 cm⁻¹ (80% O and 20% P, by kinetic energy) gives +0.08.", "A plate's most nearly longitudinal thickness vibration has a coupling k² of under 0.1%, however the plate is cut. A shear thickness vibration's k² is up to 0.4%, with the normal along (x, y, z) = (0.67, 0.75, 0.00). Its motion is along (x, y, z) = (0.00, 0.00, 1.00), with an e of 0.06 C/m² in size and a stiffness at zero field of 15.3 GPa. The static permittivity along that normal is 6.6.", "In a film that its substrate holds in the plane, the transverse coefficient e₃₁,f, which is the charge on its faces for a stretch in the plane, is up to 0.14 C/m² in size, with the film's normal along (x, y, z) = (0.34, 0.89, 0.31). With that normal, e₃₁,f is −0.14 C/m² for a stretch along (x, y, z) = (−0.64, −0.03, 0.77), against +0.07 for one across that. Of the −0.14, +0.11 comes from the electrons with the atoms held, and −0.25 from the atoms' shifts, to which the vibration at 998 cm⁻¹ (80% O and 20% P, by kinetic energy) gives −0.27. The harvesting figure e₃₁,f²/ε is up to 0.33 GPa, with the normal along (x, y, z) = (0.32, 0.90, 0.30), where the film's relative permittivity is 6.3.", "The strain coefficients d are too unsure to count one by one, since together they would change by more than a quarter with C₁₁, C₂₂, … C₆₆ each 1 GPa stiffer and the vibrations stiffer by their likely error. Most of that change comes from the vibrations, the lowest of which is at 40 cm⁻¹. So stiffened, the largest longitudinal d would be 0.3 pC/N, a plate's largest voltage coefficient g would be 5.7 mV m/N and the largest shear coefficient would be 3.6 pC/N. The crystal isn't polar, so an equal pressure on all sides gives no polarisation.", "Those oversensitive figures came out as follows: the largest longitudinal d 1.0 pC/N, a plate's largest g 16.1 mV m/N and the largest shear coefficient 6.5 pC/N.", "The remaining notes are on the crystal's structure and ground state.", "Learned potentials relaxed some other structures of this formula and put them higher, and DFT didn't calculate them, so one may still be lower."]}, "run_times": {"this_property": ["Our DFT code, r²SCAN DFPT Γ-point phonons, permittivity and Born charges with their ground state (26 atoms, 36 k-points, 48-point k-mesh for the field's response in a reduced basis): 10 min on 16 vCPUs (AMD EPYC).", "Our DFT code, r²SCAN single point with Berry-phase polarisation (26 atoms, 4×4×4 k-mesh): 27 s on 4 vCPUs (AMD EPYC).", "Our DFT code, r²SCAN single point with Berry-phase polarisation, 6 runs (26 atoms, 4×4×4 k-mesh): 11 to 14 s each on 16 vCPUs (AMD EPYC), summing to 76 s.", "Together these used 3.1 vCPU-hours."]}}